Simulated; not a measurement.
{"molecule": "IrCp(CO)2", "what": "How dicarbonyl(cyclopentadienyl)iridium ionises, takes up an electron and breaks into ions, in the gas", "formula": "C7H5IrO2", "ligands": {"Cp": "cyclopentadienyl", "CO": "carbonyl"}, "about": "Each species is calculated as one molecule in vacuum, in its lowest form found. Molecules are chosen to fill series, and some have never been made.", "series": ["The ions of MCp(CO)2, in the gas", "The ions of Ir(CO)2X, in the gas", "The ions of IrCp(CO)ₙ, in the gas", "Ions by the loss of Cp from MCp(CO)2, in the gas", "Ions by the loss of X from Ir(CO)2X, in the gas", "Ions by the loss of Cp from IrCp(CO)ₙ, in the gas", "Ions by the loss of CO from MCp(CO)2, in the gas", "Ions by the loss of CO from Ir(CO)2X, in the gas"], "method": {"program": "PySCF 2.15.1, with density fitting. Our own code converges most of its orbitals, by direct minimisation, moves the atoms, and does some of its sums in a faster order.", "structures": "Relaxed in ωB97X-D3(BJ) and def2-TZVP (def2-SVP on C and H past 12 atoms), with core potentials beyond Kr, and with diffuse s and p functions for an anion. Differences of its forces gave the harmonic vibrations. Hirshfeld's charges and spins rest on spherical, spin-restricted Hartree–Fock atoms in their ground configurations, with fractional fillings.", "search": "A neutral's shapes, conformers and spins were searched with the learned potential OrbMol-v2, and then with DFT. Each ion was relaxed in its likely spins, first in def2-SVP, from the neutral's structure, from forms that the potential proposed and, with up to 8 atoms, from stretched and bent ones. It's the lowest form that any start reached, even if its bonds changed. Other isomers weren't searched for, and may lie lower.", "energies": "Differences of single points on those structures, with all electrons and scalar relativity (X2C), in x2c-TZVPPall with diffuse s, p and d functions (on H, x2c-TZVPall with a diffuse s). Each electronic state is the lowest found in ωB97X-D3(BJ), and the other methods start from it. Open shells are unrestricted, and so is a singlet where that was found to lower it. The main method is ωB97M-V, whose VV10 term is added after convergence, and B2GP-PLYP is a double hybrid. Each species has the spin that is lowest in ωB97M-V, unless all three other functionals put another lower. PBE0, and r²SCAN more so, tend to spread a hole or an extra electron too widely, which makes such ions too stable. An anion counts only if it holds its electron, in ωB97M-V and at its own structure, since the energy of one that doesn't depends on the basis.", "shared_terms": "Every method's value includes the same spin–orbit shift, from two-component X2C with Boettger's screening, in a split-valence basis, with 30% exact and 70% non-collinear Slater exchange, whose spin part is scaled where a transition metal's spin would otherwise change. In tests that scaling itself lowered a state by up to 0.14 eV (2% of an ionisation energy), and which states had it isn't recorded. The shift can also miss much of a degenerate level's lowering, which matters most in small radicals of heavy metals. Adiabatic values and thresholds are for 0 K, with the same unscaled zero-point energies. Vertical ones have none. An affinity is positive where the anion lies below the neutral.", "neutrals_whose_search_was_refined_in_PBE0-D3(BJ)_in_dft": ["IrCp(CO)2", "Ir(CO)2", "Cp", "IrCp(CO)", "CO"]}, "checks_against_measurements": ["On 24 measured vertical ionisation energies of transition metals' compounds (d⁰ and d¹⁰ halides and oxides, metallocenes and two carbonyls), ωB97M-V is off by a mean of 0.22 eV (2.3%), which passes the limit of 5% that was set beforehand, as do its trends. It had no case like this one, so this counts as unchecked.", "On 23 measured adiabatic ionisation energies of transition metals' compounds (small oxides, carbonyls, Cp compounds and three monofluorides), ωB97M-V is off by a mean of 0.22 eV (2.9%), which passes the limit of 5% that was set beforehand, as do its trends. It had no case like this one, so this counts as unchecked.", "On 36 measured adiabatic electron affinities of transition metals' compounds (mostly oxides and carbonyls, with only two halides), ωB97M-V is off by a mean of 0.20 eV (9.8%), which passes the limit of 12% that was set beforehand, as do its trends. It had no case like this one, so this counts as unchecked.", "On 14 measured vertical detachment energies (two thirds of them of metal halides' closed-shell anions), ωB97M-V is off by a mean of 0.13 eV (2.7%), but that is too few to judge. It gave no value for 1 more. Its mean signed error is -2.0%, and its largest is 0.22 eV. Its differences between related molecules are 17% off, and 5 of the 5 that are clearly not zero have the right sign. The other methods' mean errors are PBE0-D3(BJ) 11.1% on 14, r²SCAN-D4 15.0% on 14, B2GP-PLYP-D3(BJ) 5.4% on 14, CCSD(T) 1.2% on 14.", "On 16 measured thresholds of dissociative ionisation (of halomethanes, three hydrides and three carbonyls), ωB97M-V is off by a mean of 0.25 eV (2.1%), which passes the limit of 3% that was set beforehand, as do its trends. It had no case like this one, so this counts as unchecked.", "Vertical affinities and the other thresholds have no check of their own."], "check_of_the_search": "120 of these molecules, of up to 25 atoms, were drawn at random and calculated again from other starts, with twice the search. Of 63 main-group ones, 59 kept their ionisation energies and adiabatic affinity within 0.05 eV (about 0.5% of an ionisation energy), and in 1 a value changed by over 0.2 eV or only one search found the ion. Of 57 with a transition metal, 54 kept their ionisation energies and adiabatic affinity within 0.05 eV (about 0.5% of an ionisation energy), and in none a value changed by over 0.2 eV or only one search found the ion.", "check_in_a_second_code": "Psi4 1.11 repeated ωB97M-V's single points for 56 small molecules drawn at random, from its own first guess and with no search for the electronic state. Of 99 adiabatic ionisation energies and affinities, 88 agree within 0.02 eV (about 0.2% of an ionisation energy, or 1% of an affinity), and 9 differ by over 0.1 eV. In 8 of those Psi4's total energies are the higher, as they would be if it stopped in a higher state. The median difference is 0.3 meV. ", "doubts": ["Some of these results are doubtful; see the notes after them."], "ionisation": {"vertical_ionisation_energy": {"eV": {"ωB97M-V": 7.66, "PBE0-D3(BJ)": 7.66, "r²SCAN-D4": 7.63, "B2GP-PLYP-D3(BJ)": 7.72}, "agreement": "They agree on its sign, and span 0.09 eV (1% of ωB97M-V's).", "of_which_eV": {"spin–orbit": -0.03}}, "adiabatic_ionisation_energy": {"eV": {"ωB97M-V": 7.36, "PBE0-D3(BJ)": 7.45, "r²SCAN-D4": 7.49, "B2GP-PLYP-D3(BJ)": 7.56}, "agreement": "They agree on its sign, and span 0.20 eV (3% of ωB97M-V's).", "of_which_eV": {"zero-point": 0.01, "spin–orbit": -0.04}}, "the_ion's_relaxation_from_the_neutral's_structure_in_ωB97M-V_eV": -0.31, "the_orbital_that_is_emptied_in_ωB97M-V": {"percent_on": {"C 2p": 56, "Ir 5d": 28, "O 2p": 13}, "rms_radius_Å": 2.1, "without_that_electron_it_is_a": "doublet"}}, "attachment": {"adiabatic_electron_affinity": {"eV": {"ωB97M-V": 0.08, "PBE0-D3(BJ)": 0.25, "r²SCAN-D4": 0.46, "B2GP-PLYP-D3(BJ)": 0.34}, "agreement": "They agree on its sign, and span 0.38 eV (475% of ωB97M-V's).", "of_which_eV": {"zero-point": 0.13, "spin–orbit": 0.01}}, "anion's_vertical_detachment_energy": {"eV": {"ωB97M-V": 1.23, "PBE0-D3(BJ)": 1.31, "r²SCAN-D4": 1.36, "B2GP-PLYP-D3(BJ)": 1.34}, "agreement": "They agree on its sign, and span 0.13 eV (11% of ωB97M-V's).", "of_which_eV": {"spin–orbit": 0.01}}, "the_extra_electron's_orbital_in_the_relaxed_anion_in_ωB97M-V": {"percent_on": {"C 2p": 42, "Ir 5d": 27, "C 2s": 12, "O 2p": 11, "beyond the free atoms' filled and partly filled shells": 8}, "rms_radius_Å": 2.3, "without_that_electron_it_is_a": "singlet"}, "notes": ["At the neutral's structure, IrCp(CO)2⁻ isn't bound in these calculations, so no vertical affinity is given.", "With its dipole of 3.6 D in ωB97M-V, the neutral may hold an electron very weakly at its own structure, farther out than these bases reach."]}, "breaking": {"a_threshold_is": "The least energy that an electron has to bring, for two parts at rest in their lowest forms. An ion can appear later than that, since no barrier or rate of breaking is calculated, and attachment happens only at the molecule's resonances, which aren't calculated either. A negative threshold means that the step gives out energy. To break a bond into neutrals or an ion pair, an electron usually has to excite the molecule first, which can take several eV more than the energy given. Only the breaks that are listed were calculated, and another, such as one within a ligand or the loss of H2 or HX, may need less.", "breaks": [{"parts": [{"species": "Ir(CO)2", "name": "dicarbonyliridium", "spins": {"Ir(CO)2": "doublet", "Ir(CO)2⁺": "singlet", "Ir(CO)2⁻": "singlet"}, "in_ωB97M-V_eV": {"adiabatic ionisation energy": 8.48, "adiabatic electron affinity": 1.62}}, {"species": "Cp", "name": "cyclopentadienyl radical", "spins": {"Cp": "doublet", "Cp⁺": "triplet", "Cp⁻": "singlet"}, "in_ωB97M-V_eV": {"adiabatic ionisation energy": 8.32, "adiabatic electron affinity": 1.78}}], "thresholds": [{"bond dissociation energy at 0 K": "IrCp(CO)2 → Ir(CO)2 + Cp", "eV": {"ωB97M-V": 4.02, "PBE0-D3(BJ)": 4.13, "r²SCAN-D4": 4.08, "B2GP-PLYP-D3(BJ)": 4.39}, "agreement": "They agree on its sign, and span 0.37 eV (9% of ωB97M-V's).", "of_which_eV": {"zero-point": -0.22, "spin–orbit": -0.24}}, {"dissociative ionisation": "e⁻ + IrCp(CO)2 → Ir(CO)2⁺ + Cp + 2 e⁻", "eV": {"ωB97M-V": 12.5, "PBE0-D3(BJ)": 12.58, "r²SCAN-D4": 12.59, "B2GP-PLYP-D3(BJ)": 12.91}, "agreement": "They agree on its sign, and span 0.41 eV (3% of ωB97M-V's).", "of_which_eV": {"zero-point": -0.18, "spin–orbit": 0.03}, "dissociation_energy_of_IrCp(CO)2⁺_into_these_in_ωB97M-V_eV": 5.14}, {"dissociative ionisation": "e⁻ + IrCp(CO)2 → Ir(CO)2 + Cp⁺ + 2 e⁻", "eV": {"ωB97M-V": 12.33, "PBE0-D3(BJ)": 12.37, "r²SCAN-D4": 12.27, "B2GP-PLYP-D3(BJ)": 12.57}, "agreement": "They agree on its sign, and span 0.30 eV (2% of ωB97M-V's).", "of_which_eV": {"zero-point": -0.14, "spin–orbit": -0.24}, "dissociation_energy_of_IrCp(CO)2⁺_into_these_in_ωB97M-V_eV": 4.98}, {"dissociative attachment": "e⁻ + IrCp(CO)2 → Ir(CO)2⁻ + Cp", "eV": {"ωB97M-V": 2.39, "PBE0-D3(BJ)": 2.09, "r²SCAN-D4": 1.82, "B2GP-PLYP-D3(BJ)": 2.02}, "agreement": "They agree on its sign, and span 0.57 eV (24% of ωB97M-V's).", "of_which_eV": {"zero-point": -0.22, "spin–orbit": 0.05}, "dissociation_energy_of_IrCp(CO)2⁻_into_these_in_ωB97M-V_eV": 2.47}, {"dissociative attachment": "e⁻ + IrCp(CO)2 → Ir(CO)2 + Cp⁻", "eV": {"ωB97M-V": 2.23, "PBE0-D3(BJ)": 2.4, "r²SCAN-D4": 2.39, "B2GP-PLYP-D3(BJ)": 2.55}, "agreement": "They agree on its sign, and span 0.32 eV (14% of ωB97M-V's).", "of_which_eV": {"zero-point": -0.21, "spin–orbit": -0.24}, "dissociation_energy_of_IrCp(CO)2⁻_into_these_in_ωB97M-V_eV": 2.31}, {"ion pair": "e⁻ + IrCp(CO)2 → Ir(CO)2⁻ + Cp⁺ + e⁻", "eV": {"ωB97M-V": 10.71, "PBE0-D3(BJ)": 10.33, "r²SCAN-D4": 10.02, "B2GP-PLYP-D3(BJ)": 10.2}, "agreement": "They agree on its sign, and span 0.69 eV (6% of ωB97M-V's).", "of_which_eV": {"zero-point": -0.14, "spin–orbit": 0.05}}]}, {"parts": [{"species": "IrCp(CO)", "name": "carbonyl(cyclopentadienyl)iridium", "spins": {"IrCp(CO)": "triplet", "IrCp(CO)⁺": "doublet", "IrCp(CO)⁻": "doublet"}, "in_ωB97M-V_eV": {"adiabatic ionisation energy": 6.87, "adiabatic electron affinity": 1.53}}, {"species": "CO", "name": "carbon monoxide", "spins": {"CO": "singlet", "CO⁺": "doublet"}, "in_ωB97M-V_eV": {"adiabatic ionisation energy": 14.21}, "notes": ["No form of CO⁻ was found that holds its electron and lies less than 1 eV above CO, in ωB97X-D3(BJ) and without zero-point energy."]}], "thresholds": [{"bond dissociation energy at 0 K": "IrCp(CO)2 → IrCp(CO) + CO", "eV": {"ωB97M-V": 2.82, "PBE0-D3(BJ)": 3.1, "r²SCAN-D4": 3.12, "B2GP-PLYP-D3(BJ)": 3.24}, "agreement": "They agree on its sign, and span 0.42 eV (15% of ωB97M-V's).", "of_which_eV": {"zero-point": -0.13, "spin–orbit": -0.07}}, {"dissociative ionisation": "e⁻ + IrCp(CO)2 → IrCp(CO)⁺ + CO + 2 e⁻", "eV": {"ωB97M-V": 9.69, "PBE0-D3(BJ)": 10.04, "r²SCAN-D4": 10.2, "B2GP-PLYP-D3(BJ)": 10.13}, "agreement": "They agree on its sign, and span 0.51 eV (5% of ωB97M-V's).", "of_which_eV": {"zero-point": -0.11, "spin–orbit": -0.07}, "dissociation_energy_of_IrCp(CO)2⁺_into_these_in_ωB97M-V_eV": 2.33}, {"dissociative ionisation": "e⁻ + IrCp(CO)2 → IrCp(CO) + CO⁺ + 2 e⁻", "eV": {"ωB97M-V": 17.03, "PBE0-D3(BJ)": 17.08, "r²SCAN-D4": 16.96, "B2GP-PLYP-D3(BJ)": 17.26}, "agreement": "They agree on its sign, and span 0.30 eV (2% of ωB97M-V's).", "of_which_eV": {"zero-point": -0.12, "spin–orbit": -0.07}, "dissociation_energy_of_IrCp(CO)2⁺_into_these_in_ωB97M-V_eV": 9.67}, {"dissociative attachment": "e⁻ + IrCp(CO)2 → IrCp(CO)⁻ + CO", "eV": {"ωB97M-V": 1.28, "PBE0-D3(BJ)": 1.54, "r²SCAN-D4": 1.51, "B2GP-PLYP-D3(BJ)": 1.42}, "agreement": "They agree on its sign, and span 0.26 eV (20% of ωB97M-V's).", "of_which_eV": {"zero-point": -0.18, "spin–orbit": -0.04}, "dissociation_energy_of_IrCp(CO)2⁻_into_these_in_ωB97M-V_eV": 1.36}, {"ion pair": "e⁻ + IrCp(CO)2 → IrCp(CO)⁻ + CO⁺ + e⁻", "eV": {"ωB97M-V": 15.5, "PBE0-D3(BJ)": 15.52, "r²SCAN-D4": 15.35, "B2GP-PLYP-D3(BJ)": 15.45}, "agreement": "They agree on its sign, and span 0.17 eV (1% of ωB97M-V's).", "of_which_eV": {"zero-point": -0.18, "spin–orbit": -0.04}}]}], "notes": ["In ωB97M-V the lowest dissociative ionisation here is e⁻ + IrCp(CO)2 → IrCp(CO)⁺ + CO + 2 e⁻, at 9.69 eV. It's the lowest in the other methods too.", "In ωB97M-V the lowest dissociative attachment here is e⁻ + IrCp(CO)2 → IrCp(CO)⁻ + CO, at 1.28 eV. It's the lowest in the other methods too."]}, "structures": [{"species": "IrCp(CO)2", "spin": "singlet", "in_ωB97X-D3(BJ)": {"parts": [{"part": "Ir", "count": 1, "Hirshfeld_charge_e": 0.04}, {"part": "Cp", "count": 1, "distances_Å": {"Ir–C": [2.241, 2.243, 2.284, 2.292, 2.293]}, "Hirshfeld_charge_e": 0.05}, {"part": "CO", "count": 2, "distances_Å": {"Ir–C": 1.858}, "Hirshfeld_charge_e": -0.05}], "angles_degrees": {"C–Ir–C": [89], "C–Ir–Cp": [135]}, "zero_point_energy_eV": 2.792, "atoms_Å": "Ir 0.000 0.000 0.000; C -0.511 -1.953 1.069; C 0.793 -2.038 0.495; C 1.654 -1.087 1.156; C 0.869 -0.371 2.089; C -0.480 -0.876 2.006; H -1.373 -2.566 0.814; H 1.108 -2.750 -0.267; H 2.716 -0.943 0.962; H 1.214 0.426 2.746; H -1.319 -0.537 2.614; C 0.429 0.232 -1.793; O 0.706 0.355 -2.902; C -1.043 1.536 -0.078; O -1.696 2.481 -0.103"}}, {"species": "IrCp(CO)2⁺", "spin": "doublet", "⟨S²⟩_in_ωB97M-V": 0.75, "starts_relaxed": {"by the learned potential": 26, "by DFT": 2}, "in_ωB97X-D3(BJ)": {"parts": [{"part": "Ir", "count": 1, "Hirshfeld_charge_e": 0.22, "Hirshfeld_spin": 0.54}, {"part": "Cp", "count": 1, "distances_Å": {"Ir–C": [2.208, 2.208, 2.228, 2.229, 2.251]}, "Hirshfeld_charge_e": 0.47, "Hirshfeld_spin": 0.28}, {"part": "CO", "count": 2, "distances_Å": {"Ir–C": 1.932}, "Hirshfeld_charge_e": 0.15, "Hirshfeld_spin": 0.09}], "angles_degrees": {"C–Ir–C": [94], "C–Ir–Cp": [130, 131]}, "zero_point_energy_eV": 2.799, "atoms_Å": "Ir 0.000 0.000 0.000; C 0.614 -0.206 2.133; C -0.580 -0.980 1.892; C -0.257 -2.018 0.964; C 1.100 -1.832 0.554; C 1.649 -0.731 1.308; H 0.705 0.639 2.815; H -1.541 -0.843 2.389; H -0.945 -2.772 0.579; H 1.647 -2.460 -0.150; H 2.672 -0.358 1.249; C 0.934 0.523 -1.608; O 1.529 0.810 -2.526; C -1.133 1.565 0.025; O -1.790 2.482 0.092"}}, {"species": "IrCp(CO)2⁻", "spin": "doublet", "⟨S²⟩_in_ωB97M-V": 0.76, "starts_relaxed": {"by the learned potential": 22, "by DFT": 3}, "in_ωB97X-D3(BJ)": {"parts": [{"part": "Ir", "count": 1, "Hirshfeld_charge_e": 0.0, "Hirshfeld_spin": 0.36}, {"part": "Cp", "count": 1, "distances_Å": {"Ir–C": [2.344, 2.478, 2.479, 2.712, 2.713]}, "Hirshfeld_charge_e": -0.46, "Hirshfeld_spin": 0.23}, {"part": "CO", "count": 1, "distances_Å": {"Ir–C": 1.822}, "Hirshfeld_charge_e": -0.26, "Hirshfeld_spin": 0.17}, {"part": "CO", "count": 1, "distances_Å": {"Ir–C": 1.839}, "Hirshfeld_charge_e": -0.28, "Hirshfeld_spin": 0.25}], "angles_degrees": {"C–Ir–C": [98], "C–Ir–Cp": [128, 134]}, "zero_point_energy_eV": 2.667, "atoms_Å": "Ir 0.000 0.000 0.000; C -0.310 -2.126 1.234; C 0.984 -2.031 0.630; C 1.751 -1.083 1.380; C 0.942 -0.634 2.464; C -0.319 -1.271 2.374; H -1.123 -2.778 0.910; H 1.344 -2.624 -0.211; H 2.786 -0.800 1.187; H 1.220 0.135 3.186; H -1.180 -1.080 3.017; C 0.109 -0.022 -1.818; O 0.077 0.171 -2.975; C -0.816 1.638 0.191; O -1.326 2.690 0.083"}}], "notes_on_the_results": {"doubts": ["ωB97M-V lies 0.38 eV outside the other functionals' range for e⁻ + IrCp(CO)2 → Ir(CO)2⁻ + Cp⁺ + e⁻ (and over 0.3 eV for 2 more thresholds), so the main value is unsure. In smaller compounds of transition metals where it did so, CCSD(T) usually lay towards the others.", "The triplet of Ir(CO)2⁺ lies too close to its singlet to be sure of its spin.", "The singlet of IrCp(CO) lies too close to its triplet to be sure of its spin."]}, "run_times": ["ωB97X-D3(BJ) relaxations of a neutral species, with its vibrations, and its single points in four functionals and with spin–orbit coupling, and its ions at that structure, its Hartree–Fock orbitals and its dipole in small fields, in PySCF (15 atoms): 754 s on 16 vCPUs (AMD EPYC).", "search over the ions' shapes, conformers and spins, with the learned potential OrbMol-v2, 4 runs (5 to 15 atoms): 28 to 109 s each on 4 vCPUs (AMD EPYC).", "ωB97X-D3(BJ) relaxations of a cation, with its vibrations, and its single points in four functionals and with spin–orbit coupling, in PySCF (15 atoms): 1,109 s on 16 vCPUs (AMD EPYC).", "ωB97X-D3(BJ) relaxations of an anion, with its vibrations, and its single points in four functionals and with spin–orbit coupling, in PySCF (15 atoms): 1,792 s on 16 vCPUs (AMD EPYC).", "ωB97X-D3(BJ) relaxations of a neutral species, with its vibrations, and its single points in four functionals and with spin–orbit coupling, and its ions at that structure, its Hartree–Fock orbitals and its dipole in small fields, in PySCF, 3 runs (2 to 10 atoms): 21 to 746 s each on 4 vCPUs (AMD EPYC).", "ωB97X-D3(BJ) relaxations of a cation, with its vibrations, and its single points in four functionals and with spin–orbit coupling, in PySCF, 3 runs (2 to 10 atoms): 26 to 709 s each on 4 vCPUs (AMD EPYC).", "ωB97X-D3(BJ) relaxations of an anion, with its vibrations, and its single points in four functionals and with spin–orbit coupling, in PySCF, 2 runs (5 to 10 atoms): 441 to 596 s each on 4 vCPUs (AMD EPYC).", "ωB97X-D3(BJ) relaxations of a neutral species, with its vibrations, and its single points in four functionals and with spin–orbit coupling, and its ions at that structure, its Hartree–Fock orbitals and its dipole in small fields, in PySCF (13 atoms): 2,103 s on 8 vCPUs (AMD EPYC).", "ωB97X-D3(BJ) relaxations of a cation, with its vibrations, and its single points in four functionals and with spin–orbit coupling, in PySCF (13 atoms): 935 s on 8 vCPUs (AMD EPYC).", "ωB97X-D3(BJ) relaxations of an anion, with its vibrations, and its single points in four functionals and with spin–orbit coupling, in PySCF (13 atoms): 1,536 s on 8 vCPUs (Intel Xeon).", "ωB97X-D3(BJ) relaxations of an anion, in PySCF (2 atoms): 14 s on 4 vCPUs (AMD EPYC)."]}